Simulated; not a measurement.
{"formula": "CuCrO2", "space_group": "R-3m", "property": "the electronic and static permittivities, Born charges and optical vibrations at Γ", "method": {"name": "the dielectric response, starting from the crystal as relaxed in r²SCANh", "program": "our DFT code", "run_in": "PBEsol+U", "as_run": ["Perturbation theory here doesn't take r²SCANh with spin, so the crystal was relaxed again in PBEsol+U, with a U of 2.8 eV on Cr. Its cell is then 0.1% smaller, and its gap on the k-mesh is 1.75 eV."], "in_general": "Perturbation theory gives the electronic permittivity and Born charges, without dispersion corrections. Where it can't take the ground state's functional, the crystal is relaxed in another. Harmonic vibrations give the ions' part. Against measurements, r²SCAN's electronic permittivity was typically 5% off (HSE06's 2%), at worst 31% high or 66% low, and the top frequency 3%. Across 120 crystals, r²SCAN's static permittivity was typically 4% off below 20, and 21% above. Our DFT code gives the electrons' response and force constants. A repeat uses VASP. Our own scripts take slopes where VASP gives only forces or Berry phases, impose symmetry and sum rules, find the modes, and apply Gonze and Lee's formulas.", "caveats": ["In our tests on other crystals, without a U, PBEsol's electronic permittivity was typically 10% above measurement, and more at narrow gaps."]}, "notes": ["Our DFT code calculated the response to a field and the vibrations at Γ by perturbation theory in PBEsol+U, for the relaxed crystal, in its magnetic order and averaged over that order's domains."], "structure": {"cell": {"a": 2.964, "c": 17.059}, "sites": [["Cu", "3a", 0, 0, 0], ["Cr", "3b", 0, 0, 0.5], ["O", "6c", 0, 0, 0.1077]], "relaxed_in": "r²SCANh", "starting_structure": "a measured one from the Crystallography Open Database"}, "values": {"electronic_permittivity": 7.63, "static_permittivity": 10.3, "refractive_index": 2.762, "birefringence": 0.266, "lowest_optical_vibration_at_Γ_in_cm⁻¹": 144, "highest_vibration_at_Γ_without_the_longitudinal_shift_in_cm⁻¹": 690, "highest_vibration_at_Γ_with_the_longitudinal_shift_in_cm⁻¹": 743}, "notes_on_the_results": {"notes": ["Perturbation theory here doesn't take r²SCANh with spin, so the crystal was relaxed again in PBEsol+U, with a U of 2.8 eV on Cr. Its cell is then 0.1% smaller, and its gap on the k-mesh is 1.75 eV. In our tests on other crystals, without a U, PBEsol's electronic permittivity was typically 10% above measurement, and more at narrow gaps.", "Electronic permittivity ε∞, with the ions held: 8.11 in the plane of a and b and 6.67 along c, with a mean of 7.63. Well below the gap and above the vibrations, the mean gives a refractive index of 2.762, and the birefringence is 0.266, with the lower index for a field along c.", "Born charges in e, as means over directions: Cu +0.84 (principal values +0.56, +0.56 and +1.39), Cr +3.05 (principal values +1.96, +3.59 and +3.59), O −1.94 (principal values −2.08, −2.08 and −1.67).", "Static permittivity, with the ions free and the cell held: 11.5 in the plane of a and b and 7.78 along c, with a mean of 10.3. Of the 2.65 that the ions add to the mean, 2.28 comes from the vibration at 514 cm⁻¹ (kinetic energy 67% O and 32% Cr) and 0.36 from that at 690 cm⁻¹ (78% O, 11% Cr and 11% Cu). The polar vibrations' mean frequency, weighted by what each adds and taken over inverse squares, is 530 cm⁻¹.", "Optical vibrations at Γ, without the longitudinal shift, in cm⁻¹: 144* (×2), 377*, 453 (×2), 514* (×2), 686, 690*. Those marked * are infrared-active. The lowest one's kinetic energy is 56% Cu, 33% Cr and 11% O, and the highest one's 78% O, 11% Cr and 11% Cu. With the field that a long polar wave brings, the highest frequency in any direction is 743 cm⁻¹."]}, "run_times": {"this_calculation": ["Our DFT code, PBEsol+U single point (16 atoms, 60 k-points, spin-polarised): 44 s on 4 vCPUs (Intel Xeon).", "Our DFT code, PBEsol+U single point (16 atoms, 240 k-points, spin-polarised): 27 s on 16 vCPUs (Intel Xeon).", "Our DFT code, PBEsol+U relaxation (16 atoms, 60 k-points, spin-polarised, 5 steps): 20 s on 16 vCPUs (AMD EPYC).", "Our DFT code, PBEsol+U single point with band energies, 3 runs (16 atoms, 240 k-points, spin-polarised): from 19 s (bands at 78 k-points) to 21 s (bands at 27 k-points) on 16 vCPUs (AMD EPYC), summing to 60 s.", "Our DFT code, PBEsol+U DFPT Γ-point phonons, permittivity and Born charges with their ground state (16 atoms, 90 k-points, 384-point k-mesh for the field's response in a reduced basis, spin-polarised): 5.4 min on 32 vCPUs (AMD EPYC).", "Together these used 3.4 vCPU-hours."]}}